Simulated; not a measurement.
{"formula": "Y5Ga2", "space_group": "C2/c", "property": "magnetic ground state among collinear orders", "method": {"name": "r²SCAN", "program": "dft", "known_error": "On metals with no moment on V to Ni or in an f shell in our tests, it told rightly whether a magnet has a net moment or is an antiferromagnet in 4 of 7, gave moments to 7 of 18 that have no magnetic order, and made weak magnets' moments several times too large. Its competing phases and elements may have used any of our builds. Put on one zero, their energies agreed within 0.13 meV per atom in nine of ten, but about one magnetic run in fifty ended in another state."}, "notes": ["The moments are spins alone, and a site's is that within a sphere whose radius is about 0.4 of its atom's shortest bond.", "A label such as Y1 counts that element's sites, in the structure's order.", "The polarisation is averaged over about 0.1 eV.", "This is the lowest state found from 18 collinear starts. The list's distances and energies, per Y, are from rougher runs with fewer k-points, on the structure relaxed from parallel spins.", "r²SCAN can give a metal moments that are too large, or that the real one lacks, and can choose the wrong order."], "caution": "Some of these results are doubtful; see the notes after them.", "structure": {"cell": {"a": 16.196, "b": 6.315, "c": 7.867, "beta": 96.9}, "sites": [["Y", "4e", 0, 0.1067, 0.25], ["Y", "8f", 0.0926, 0.3773, 0.92], ["Y", "8f", 0.2218, 0.0687, 0.3255], ["Ga", "8f", 0.1058, 0.1926, 0.5792]], "relaxed_in": "r²SCAN", "starting_structure": "a calculated one from the Alexandria database"}, "values": {"magnetic_order": "ferromagnetic", "kind_of_order_is_decided_in_this_method": true, "net_moment_μB_per_formula_unit": 2.94, "magnetisation_T": 0.17, "site_moments_μB": {"Y1": 0.21, "Y2": 0.23, "Y3": 0.2, "Ga": -0.05}, "spin_polarisation_at_fermi_level_percent": 67, "list_of_orders": [{"order": "parallel spins", "energy_meV_per_magnetic_atom": 0}, {"order": "parallel spins (0.2 μB on only 2/5 of the Y)", "energy_meV_per_magnetic_atom": 16.0}, {"order": "spins opposed in all of the Y2–Y2 pairs at 5.35 Å (0.2 μB on only 3/5 of the Y)", "energy_meV_per_magnetic_atom": 17.6}, {"order": "no moments", "energy_meV_per_magnetic_atom": 40}]}, "ground_state": {"method": "r²SCAN", "program": "dft", "energy_above_hull_meV_per_atom": 24}, "notes_on_the_results": {"notes": ["By their coarse meshes of k-points, the list's energies can be several meV off."]}}